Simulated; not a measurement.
{"material": "Pm-3m BaMoO₃(100) on P6₃/mmc AuSn(10-10)", "family": "joints between two conductors", "design": {"substrate": "AuSn", "film": "BaMoO3", "fit": 1}, "method": "One abrupt interface between two stoichiometric slabs in vacuum, at 0 K, with the film strained to the substrate. Indices are on the axes of each space group's standard setting. Each crystal was relaxed beforehand in r²SCAN+rVV10 in VASP. The learned potential PET-MAD ranked its faces and endings, and with D3 chose the arrangement, and but for magnetic metals and some other magnets set the film's thinning and inner displacements and each slab's far face, which DFT holds as they are. r²SCAN+rVV10 in our DFT code (PAW, 480 eV, dipole correction) relaxed up to 6 Å on each side of the interface, and the same atoms of each slab alone, for up to three pairs of endings. The values are those of the pair with the highest work of separation less the cost of its two cuts, which is the potential's less what the bare slabs gain in DFT.", "check_against_measurements": {"summary": "The works were compared with published values for 30 pairs. The 6 pairs of solid elements, whose values rest on estimated surface energies, were 0.27 J/m² off (root mean square), but the 24 of a metal on a carbide, nitride or boride, mostly measured as liquid drops and then raised by 28% (the median by which the solid metals' calculated surface energies exceed their liquids' measured surface tensions), were 1.3 J/m² too high on average, and their differences hardly beat predicting none (1.15 against 1.26 J/m²). The work functions of 41 faces, nearly all of elements, were 0.31 eV off, and 0.11 eV too low on average. Works between other compounds, and the distance, are unchecked. About a fifth of the library was added after this comparison: most of its magnets, ordered alloys and semimetals, every crystal of over 24 atoms, and those with Pr, Nd or a noble gas.", "properties": {"work of separation": {"bar": "missed, with an error in a change of 1.18 J/m², against a bar of 0.45 and 1.44 for predicting no change", "least_change_taken_as_resolved": "1.45 J/m²"}, "contact potential": {"bar": "missed, with an error in a change of 0.41 eV, against a bar of 0.30 and 0.82 for predicting no change", "least_change_taken_as_resolved": "0.45 eV"}}}, "warnings": ["Nothing tests how far the two crystals would react in time, or whether this interface could be grown. Other faces, endings or oxygen contents can give very different values."], "substrate": {"formula": "AuSn", "space_group": "P6_3/mmc", "lattice_lengths_A": [4.334, 4.334, 5.586], "face": "(10-10)", "cells_in_the_ending": 1, "outer_planes_before_relaxing": "Sn, Au₂ at 1.3 Å, Sn at 2.5 Å", "on_the_relaxed_bare_face": "each element's outermost atom lies at a depth of 0.0 Å for Sn and 1.2 Å for Au", "bare_work_function_eV": 4.37}, "film": {"formula": "BaMoO3", "space_group": "Pm-3m", "lattice_lengths_A": [4.03, 4.03, 4.03], "face": "(100)", "cells_in_the_ending": 1, "outer_planes_before_relaxing": "MoO₂, BaO at 2.0 Å", "on_the_relaxed_bare_face": "each element's outermost atom lies at a depth of 0.0 Å for O, 0.1 Å for Mo and 1.9 Å for Ba", "note": "The lattice lengths are the unstrained crystal's, and the bare levels the strained film's.", "bare_work_function_eV": 3.22}, "fit": "6 cells of BaMoO₃(100) on 4 of AuSn(10-10), with [011] along [0001], in 96.8 Å² and 154 atoms; the film is strained by +1.4% and −2.0% in the plane and +0.4% along its normal", "values": {"work_of_separation_J_per_m2": 1.08, "shortest_distance_across_A": 2.17, "contact_potential_eV": -1.15}, "standard_errors": {}, "definitions": {"work_of_separation_J_per_m2": "The energy to part the interface into two relaxed slabs, with the film still strained.", "shortest_distance_across_A": "The shortest distance between an atom of the substrate and one of the film.", "contact_potential_eV": "The film's work function less the substrate's, on the bare faces that join."}, "search": ["the learned potential PET-MAD, with D3's dispersion, relaxed 32 placings of 2 pairs of endings, and has a work of separation of 1.19 J/m² for this one", "AuSn ends, before relaxing and in one cell of its face, in Sn, Au₂ at 1.3 Å, Sn at 2.5 Å", "BaMoO₃ ends, before relaxing and in one cell of its face, in MoO₂, BaO at 2.0 Å"], "other_endings": ["in the same DFT with BaMoO₃ ending in BaO, MoO₂ at 2.0 Å, which ranks 0.19 J/m² behind: contact potential −2.74 eV and work of separation 0.87 J/m², with a bare work function of 1.62 eV for BaMoO₃ and O–Sn nearest across (its joined cell's furthest atom, of Sn, moved 0.48 Å)"], "bonding": "shortest distance across 2.17 Å (O–Sn, the film's atom first); contacts within 1.17 times their covalent radii and 0.7 Å of both atoms' shortest: O–Sn 2.1 per nm² at 2.17 Å, Mo–Sn 2.1 per nm² at 2.76 Å, Mo–Au 4.1 per nm² at 2.94–2.98 Å", "structure": {"cell_A": [[0.0, 5.586, 0.0], [-17.337, 0.0, 0.0], [0.0, 0.0, 40.32]], "symbols": "Sn Au Au Sn Sn Au Au Sn Sn Au Au Sn Sn Au Au Sn Sn Au Au Sn Sn Au Au Sn Sn Au Au Sn Sn Au Au Sn Sn Au Au Sn Sn Au Au Sn Sn Au Au Sn Sn Au Au Sn Sn Au Au Sn Sn Au Au Sn Sn Au Au Sn Sn Au Au Sn Ba O Mo O O Ba O Mo O O Ba O Mo O O Ba O Mo O O Ba O Mo O O Ba O Mo O O Ba O Mo O O Ba O Mo O O Ba O Mo O O Ba O Mo O O Ba O Mo O O Ba O Mo O O Ba O Mo O O Ba O Mo O O Ba O Mo O O Ba O Mo O O Ba O Mo O O Ba O Mo O O", "substrate_atoms": 64, "positions_from_the_learned_potential_A": [[-12.98, 1.4, 7.36], [-10.82, 5.58, 8.51], [-10.82, 2.8, 8.51], [-8.65, 4.19, 9.62], [-10.84, 1.4, 11.0], [-13.0, 0.0, 12.16], [-13.0, 2.79, 12.16], [-10.84, 4.19, 13.41], [-13.0, 1.4, 14.66], [-10.83, 0.05, 15.9], [-10.84, 2.84, 15.89], [-8.67, 4.32, 17.11], [-10.84, 1.32, 18.43], [-13.0, 0.11, 19.96], [-13.06, 2.79, 19.38], [-10.85, 4.08, 20.46], [-8.65, 1.4, 7.36], [-6.48, 5.58, 8.51], [-6.48, 2.8, 8.51], [-4.32, 4.19, 9.62], [-6.5, 1.4, 11.0], [-8.67, 0.0, 12.16], [-8.67, 2.79, 12.16], [-6.5, 4.19, 13.41], [-8.67, 1.4, 14.66], [-6.46, 5.58, 15.88], [-6.54, 2.79, 15.89], [-4.33, 4.05, 17.1], [-6.5, 1.39, 18.36], [-8.68, 0.1, 19.94], [-8.62, 2.78, 19.4], [-6.5, 4.18, 20.64], [-4.31, 1.4, 7.36], [-2.15, 5.58, 8.51], [-2.15, 2.8, 8.51], [-17.32, 4.19, 9.62], [-2.17, 1.4, 11.0], [-4.33, 0.0, 12.16], [-4.33, 2.79, 12.16], [-2.17, 4.19, 13.41], [-4.33, 1.4, 14.66], [-2.17, 5.53, 15.88], [-2.17, 2.74, 15.91], [-0.0, 4.06, 17.11], [-2.17, 1.46, 18.44], [-4.39, 5.57, 19.38], [-4.34, 2.67, 19.95], [-2.18, 4.28, 20.46], [-17.32, 1.4, 7.36], [-15.15, 5.58, 8.51], [-15.15, 2.8, 8.51], [-12.98, 4.19, 9.62], [-15.17, 1.4, 11.0], [-17.34, 0.0, 12.16], [-17.34, 2.79, 12.16], [-15.17, 4.19, 13.41], [-17.34, 1.4, 14.66], [-15.22, 5.58, 15.88], [-15.13, 2.79, 15.89], [-13.0, 4.32, 17.11], [-15.18, 1.38, 18.37], [-17.29, 5.58, 19.4], [-0.01, 2.67, 19.93], [-15.17, 4.18, 20.64], [-13.67, 2.78, 32.88], [-13.68, 5.57, 32.96], [-13.68, 5.57, 30.94], [-12.23, 4.17, 30.96], [-15.12, 4.17, 30.96], [-13.68, 2.78, 28.9], [-13.68, 5.57, 28.9], [-13.68, 0.01, 26.89], [-12.24, 4.2, 26.9], [-15.12, 4.18, 26.88], [-13.71, 2.85, 24.78], [-13.7, 0.06, 24.88], [-13.58, 0.13, 22.83], [-12.23, 4.3, 22.98], [-15.12, 4.18, 22.81], [-2.12, 2.78, 32.88], [-2.12, 5.57, 32.96], [-2.12, 5.57, 30.94], [-0.67, 4.17, 30.96], [-3.56, 4.17, 30.96], [-2.12, 2.78, 28.9], [-2.12, 5.57, 28.9], [-2.12, 5.55, 26.91], [-0.67, 4.15, 26.9], [-3.57, 4.15, 26.9], [-2.12, 2.72, 24.86], [-2.12, 5.53, 24.94], [-2.11, 5.51, 22.93], [-0.67, 4.07, 22.98], [-3.57, 4.06, 22.99], [-16.56, 5.57, 32.88], [-16.57, 2.78, 32.96], [-16.57, 2.78, 30.94], [-15.12, 1.38, 30.96], [-0.67, 1.38, 30.96], [-16.57, 5.57, 28.9], [-16.56, 2.78, 28.9], [-16.56, 2.76, 26.89], [-15.12, 1.38, 26.91], [-0.67, 1.36, 26.91], [-16.53, 5.51, 24.78], [-16.54, 2.71, 24.88], [-16.66, 2.64, 22.83], [-15.12, 1.39, 22.79], [-0.7, 1.28, 22.88], [-7.9, 2.78, 32.88], [-7.9, 5.57, 32.96], [-7.9, 5.57, 30.94], [-6.45, 4.17, 30.96], [-9.34, 4.17, 30.96], [-7.9, 2.78, 28.9], [-7.9, 5.57, 28.9], [-7.89, 0.01, 26.89], [-6.45, 4.17, 26.88], [-9.34, 4.2, 26.9], [-7.86, 2.84, 24.78], [-7.87, 0.05, 24.88], [-8.0, 0.12, 22.83], [-6.45, 4.16, 22.82], [-9.34, 4.29, 22.98], [-5.01, 5.57, 32.88], [-5.01, 2.78, 32.96], [-5.01, 2.78, 30.94], [-3.56, 1.38, 30.96], [-6.45, 1.38, 30.96], [-5.01, 5.57, 28.9], [-5.01, 2.78, 28.9], [-5.01, 2.76, 26.89], [-3.57, 1.36, 26.91], [-6.45, 1.38, 26.91], [-5.05, 5.5, 24.78], [-5.03, 2.7, 24.88], [-4.91, 2.64, 22.83], [-3.54, 1.28, 22.87], [-6.45, 1.37, 22.79], [-10.78, 5.57, 32.88], [-10.79, 2.78, 32.96], [-10.79, 2.78, 30.94], [-9.34, 1.38, 30.96], [-12.23, 1.38, 30.96], [-10.79, 5.57, 28.9], [-10.79, 2.78, 28.9], [-10.79, 2.8, 26.91], [-9.34, 1.41, 26.91], [-12.24, 1.41, 26.91], [-10.79, 0.04, 24.86], [-10.79, 2.82, 24.95], [-10.78, 2.85, 22.93], [-9.37, 1.49, 22.87], [-12.2, 1.49, 22.88]], "relaxed_positions_A": [[-12.98, 1.4, 7.36], [-10.82, 5.58, 8.51], [-10.82, 2.8, 8.51], [-8.65, 4.19, 9.62], [-10.84, 1.4, 11.0], [-13.0, 0.0, 12.16], [-13.0, 2.79, 12.16], [-10.84, 4.19, 13.41], [-13.0, 1.4, 14.66], [-10.83, 0.05, 15.9], [-10.84, 2.84, 15.93], [-8.65, 4.36, 17.14], [-10.83, 1.33, 18.46], [-13.02, 0.09, 19.94], [-13.06, 2.79, 19.39], [-10.84, 4.09, 20.45], [-8.65, 1.4, 7.36], [-6.48, 5.58, 8.51], [-6.48, 2.8, 8.51], [-4.32, 4.19, 9.62], [-6.5, 1.4, 11.0], [-8.67, 0.0, 12.16], [-8.67, 2.79, 12.16], [-6.5, 4.19, 13.41], [-8.67, 1.4, 14.66], [-6.41, 5.58, 15.88], [-6.59, 2.79, 15.88], [-4.35, 4.0, 17.14], [-6.5, 1.39, 18.35], [-8.66, 0.09, 19.92], [-8.6, 2.79, 19.4], [-6.5, 4.19, 20.69], [-4.31, 1.4, 7.36], [-2.15, 5.58, 8.51], [-2.15, 2.8, 8.51], [-17.32, 4.19, 9.62], [-2.17, 1.4, 11.0], [-4.33, 0.0, 12.16], [-4.33, 2.79, 12.16], [-2.17, 4.19, 13.41], [-4.33, 1.4, 14.66], [-2.17, 5.54, 15.93], [-2.17, 2.74, 15.91], [0.02, 4.01, 17.14], [-2.16, 1.45, 18.46], [-4.39, 5.58, 19.39], [-4.35, 2.69, 19.94], [-2.17, 4.28, 20.45], [-17.32, 1.4, 7.36], [-15.15, 5.58, 8.51], [-15.15, 2.8, 8.51], [-12.98, 4.19, 9.62], [-15.17, 1.4, 11.0], [-17.34, 0.0, 12.16], [-17.34, 2.79, 12.16], [-15.17, 4.19, 13.41], [-17.34, 1.4, 14.66], [-15.26, 5.58, 15.88], [-15.08, 2.79, 15.88], [-13.02, 4.37, 17.14], [-15.17, 1.39, 18.35], [-17.27, 5.57, 19.4], [0.02, 2.69, 19.92], [-15.16, 4.17, 20.68], [-13.68, 2.78, 32.88], [-13.68, 5.57, 32.95], [-13.68, 5.57, 30.93], [-12.23, 4.18, 30.95], [-15.12, 4.18, 30.95], [-13.68, 2.78, 28.89], [-13.68, 5.57, 28.89], [-13.68, 0.01, 26.9], [-12.23, 4.2, 26.91], [-15.12, 4.18, 26.89], [-13.71, 2.84, 24.79], [-13.69, 0.06, 24.91], [-13.58, 0.13, 22.83], [-12.24, 4.28, 22.98], [-15.12, 4.19, 22.86], [-2.12, 2.78, 32.88], [-2.12, 5.57, 32.95], [-2.12, 5.57, 30.93], [-0.68, 4.18, 30.95], [-3.56, 4.18, 30.95], [-2.12, 2.78, 28.89], [-2.12, 5.57, 28.89], [-2.12, 5.55, 26.92], [-0.68, 4.16, 26.91], [-3.57, 4.15, 26.91], [-2.12, 2.73, 24.86], [-2.12, 5.55, 24.95], [-2.12, 5.52, 22.92], [-0.67, 4.08, 22.97], [-3.57, 4.07, 22.98], [-16.57, 5.57, 32.88], [-16.57, 2.78, 32.95], [-16.57, 2.78, 30.93], [-15.12, 1.38, 30.95], [-0.67, 1.38, 30.95], [-16.57, 5.57, 28.89], [-16.57, 2.78, 28.89], [-16.56, 2.76, 26.9], [-15.12, 1.39, 26.92], [-0.67, 1.36, 26.91], [-16.54, 5.52, 24.79], [-16.56, 2.71, 24.9], [-16.67, 2.65, 22.83], [-15.12, 1.39, 22.78], [-0.7, 1.28, 22.85], [-7.9, 2.78, 32.88], [-7.9, 5.57, 32.95], [-7.9, 5.57, 30.93], [-6.45, 4.18, 30.95], [-9.34, 4.18, 30.95], [-7.9, 2.78, 28.89], [-7.9, 5.57, 28.89], [-7.9, 0.01, 26.9], [-6.46, 4.18, 26.89], [-9.34, 4.2, 26.91], [-7.87, 2.84, 24.79], [-7.89, 0.06, 24.9], [-8.0, 0.12, 22.83], [-6.45, 4.17, 22.86], [-9.34, 4.28, 22.97], [-5.01, 5.57, 32.88], [-5.01, 2.78, 32.95], [-5.01, 2.78, 30.93], [-3.56, 1.38, 30.95], [-6.45, 1.38, 30.95], [-5.01, 5.57, 28.89], [-5.01, 2.78, 28.89], [-5.01, 2.76, 26.9], [-3.57, 1.36, 26.91], [-6.45, 1.38, 26.92], [-5.04, 5.51, 24.79], [-5.02, 2.7, 24.91], [-4.91, 2.64, 22.83], [-3.54, 1.28, 22.85], [-6.46, 1.38, 22.78], [-10.79, 5.57, 32.88], [-10.79, 2.78, 32.95], [-10.79, 2.78, 30.93], [-9.34, 1.38, 30.95], [-12.23, 1.38, 30.95], [-10.79, 5.57, 28.89], [-10.79, 2.78, 28.89], [-10.79, 2.81, 26.92], [-9.34, 1.41, 26.91], [-12.24, 1.41, 26.91], [-10.79, 0.04, 24.86], [-10.79, 2.81, 24.95], [-10.79, 2.83, 22.92], [-9.37, 1.49, 22.85], [-12.21, 1.49, 22.85]], "largest_force_eV_per_A": 0.019}, "run_times": ["structure search with the learned potential PET-MAD and D3 (154 atoms): 226 s on 16 vCPUs (AMD EPYC).", "r²SCAN+rVV10 relaxation of a slab in our DFT code, 3 runs (90 to 154 atoms): 468 to 12,051 s each on 16 vCPUs (AMD EPYC, Intel Xeon).", "r²SCAN+rVV10 single point of a slab in our DFT code, 3 runs (90 to 154 atoms): 369 to 3,835 s each on 16 vCPUs (Intel Xeon).", "r²SCAN+rVV10 relaxation of a slab in our DFT code, 2 runs (64 to 154 atoms): 197 to 1,488 s each on 16 vCPUs (Intel Xeon).", "r²SCAN+rVV10 single point of a slab in our DFT code, 2 runs (64 to 154 atoms): 158 to 547 s each on 16 vCPUs (Intel Xeon)."]}